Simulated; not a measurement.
{"material": "amorphous Zr₀.₉Si₀.₁O₁.₇₁N₀.₁₉ on monolayer WS₂", "family": "amorphous insulators on monolayer channels", "design": {"channel": "WS2", "host": "Zr", "guest": "Si", "share": 0.1, "nitrogen": 0.1}, "what": "one periodic stack of amorphous Zr₀.₉Si₀.₁O₁.₇₁N₀.₁₉ and monolayer WS₂, with two interfaces", "formula": "W12Zr35H8N8O70S24Si4", "method": "A stack is periodic, with one perfect trigonal prismatic sheet of 12 formula units between the two faces of a film of the insulator. The film was melted and quenched alone by the learned potential PET-MAD, with every mass set to 25 u, and four hydrogens on each face, which extra anions balance (two H₂O in an oxide). Restraints kept it within 21 Å, the anions apart, and each hydrogen on an anion near its face. That potential, with D3's dispersion, laid the sheet on the film and set the stack's height. Then r²SCAN+rVV10 relaxed its atoms for up to about eight steps at Γ, and r²SCAN at one other k-point lined up the sheet and the film's middle by the potentials at their atoms. The insulator's edges are medians over 6 cells of the glass alone, which PET-MAD quenched and r²SCAN relaxed. They are from PBE0 with 1/ε∞ of exact exchange, in one snapshot of PET-MAD's zero-point and 300 K vibrations. The sheet is cut from the 2H crystal, as r²SCAN+rVV10 relaxes that. Its edges are the free sheet's in HSE06, each moved as spin–orbit coupling moves r²SCAN's. The code is our DFT code, but for the crystal, the spin–orbit shifts and the glass's ε∞, which are VASP's.", "check_against_measurements": {"summary": "This method failed its check, against 20 barriers for holes by photoemission on MoS₂ and WS₂ of one or more layers. A change of insulator was 1.31 eV off (root mean square), where 0.5 was allowed and predicting no change gives 1.28. The values were 1.0 eV off, and the worst, one each of TiO₂ and ZnO, 2.5 eV. Three changes of channel on silica were 0.95 eV off, against 0.57. Six conduction edges by internal photoemission were from 0.4 eV too low to 1.4 eV too high. These figures are from before hydrogen was tethered to the anions in the melt. The channel's gap, which the barrier for electrons subtracts, is unchecked, as are the density, the permittivity and the bonds.", "properties": {}}, "caveats": ["The barriers rest on the dipoles of the film's faces, which the potential and the assumed amount of hydrogen set, and the standard errors leave that out. The potential feels no long-range field, and nothing keeps a film unpolarised. So a stack's barriers are for the film's middle, between faces whose own can differ by 2 eV. An insulator that is grown on a sheet may meet it quite differently, and its screening of the sheet's gap isn't included.", "A stack has a gap if r²SCAN gives it over 0.3 eV at its one k-point. The others are averaged in, and the mean is unsound if they are the majority.", "By our own rule, a cell is partly crystallised if its cations' strongest Bragg peak is over half a perfect crystal's. Glassy ones have 0.15 to 0.4 of it, and some lie between.", "The hybrid's gaps of these glasses can miss those of real films by about 2 eV either way. Silica's is 9.9 eV against a measured 8.9 (Afanas'ev and Stesmans, 2000).", "The quick quench leaves defects in some films, such as molecules of water, or silicon with under four anions."], "against_photoemission": "This very pair wasn't compared. In the check's ZrO₂ on monolayer WS₂, the barrier for holes is 0.57 eV below one group's measured value. Nitrogen moves the valence edge, and this design may miss by another amount.", "this_stack": {"electron_barrier_ev": 1.442, "hole_barrier_ev": 1.615, "r2scan_gap_at_one_k_point_ev": 2.369}, "mean_of_all_stacks": {"electron_barrier_ev": 1.427, "hole_barrier_ev": 1.63, "percent_with_a_gap": 100.0}, "partly_crystallised": false, "strongest_bragg_peak_of_the_cations": 0.265, "closest_pair_across_without_hydrogen": {"atoms": "S–O", "angstrom": 3.18}, "hydrogens_on_no_anion": 0, "oxygens_with_two_or_more_hydrogens": 0, "silicons_with_under_four_anions": 0, "quench_ps": 14.1, "structure_from_learned_potential": {"lattice_angstrom": [[10.97, 0.0, 0.0], [-5.485, 9.5, 0.0], [0.0, 0.0, 27.173]], "sites_fractional": [["W", 0.1665, 0.6662, 0.0541], ["S", 0.834, 0.3325, 0.996], ["S", 0.8326, 0.3327, 0.1112], ["W", 0.333, 0.999, 0.0534], ["S", 0.9999, 0.6672, 0.9969], ["S", 0.9992, 0.6657, 0.1113], ["W", 0.1662, 0.1658, 0.0538], ["S", 0.8339, 0.8336, 0.9966], ["S", 0.8321, 0.832, 0.1114], ["W", 0.3333, 0.4994, 0.0541], ["S", 0.9992, 0.1658, 0.9969], ["S", 0.0001, 0.1663, 0.1115], ["W", 0.4994, 0.8329, 0.0535], ["S", 0.1664, 0.4982, 0.9974], ["S", 0.1664, 0.4993, 0.1115], ["W", 0.4993, 0.3321, 0.0531], ["S", 0.1661, 0.9997, 0.9962], ["S", 0.1673, 0.0002, 0.1112], ["W", 0.6664, 0.6665, 0.0533], ["S", 0.3322, 0.3329, 0.9963], ["S", 0.3338, 0.3328, 0.1111], ["W", 0.8327, 0.9993, 0.0541], ["S", 0.4992, 0.6656, 0.9962], ["S", 0.5001, 0.6665, 0.111], ["W", 0.6663, 0.1659, 0.0535], ["S", 0.3321, 0.8316, 0.9959], ["S", 0.3333, 0.8332, 0.1111], ["W", 0.8335, 0.499, 0.0534], ["S", 0.4998, 0.1659, 0.9958], ["S", 0.4997, 0.1666, 0.1107], ["W", 0.0001, 0.8333, 0.0541], ["S", 0.6665, 0.4997, 0.9958], ["S", 0.6662, 0.4992, 0.1098], ["W", 0.9991, 0.3321, 0.0541], ["S", 0.6669, 0.9993, 0.9961], ["S", 0.6656, 0.9995, 0.1111], ["O", 0.3203, 0.5413, 0.8898], ["Zr", 0.8243, 0.8435, 0.8113], ["Zr", 0.9241, 0.2161, 0.3642], ["O", 0.8831, 0.5072, 0.8181], ["O", 0.1424, 0.6811, 0.7403], ["O", 0.0308, 0.8193, 0.5256], ["O", 0.3935, 0.9193, 0.6978], ["O", 0.9328, 0.9768, 0.4676], ["O", 0.4821, 0.6453, 0.576], ["O", 0.1808, 0.2342, 0.7767], ["Zr", 0.5529, 0.5046, 0.5355], ["O", 0.8042, 0.7694, 0.8779], ["Zr", 0.1441, 0.5961, 0.3972], ["O", 0.7892, 0.0097, 0.3905], ["O", 0.3992, 0.3958, 0.294], ["Zr", 0.5761, 0.8903, 0.7029], ["Zr", 0.7261, 0.1282, 0.6256], ["O", 0.1084, 0.7505, 0.437], ["O", 0.2026, 0.0759, 0.4614], ["Zr", 0.0236, 0.191, 0.8289], ["Zr", 0.1474, 0.0355, 0.7603], ["Zr", 0.2985, 0.8371, 0.6268], ["O", 0.8129, 0.5476, 0.4308], ["N", 0.4923, 0.4172, 0.6091], ["Zr", 0.1662, 0.8896, 0.3799], ["O", 0.2588, 0.642, 0.6465], ["O", 0.0494, 0.0684, 0.6986], ["Zr", 0.4576, 0.6139, 0.4139], ["O", 0.0326, 0.0085, 0.8249], ["Zr", 0.9075, 0.7391, 0.4563], ["Zr", 0.6675, 0.8134, 0.6018], ["Zr", 0.4862, 0.1255, 0.7248], ["N", 0.9608, 0.8427, 0.3863], ["O", 0.5189, 0.8665, 0.5143], ["O", 0.0662, 0.2626, 0.3136], ["O", 0.5303, 0.8286, 0.4098], ["Zr", 0.3485, 0.2069, 0.6273], ["O", 0.209, 0.2949, 0.6374], ["N", 0.0877, 0.7636, 0.637], ["Zr", 0.2298, 0.9771, 0.533], ["O", 0.5929, 0.5151, 0.2208], ["O", 0.4785, 0.3231, 0.5021], ["Zr", 0.7198, 0.9112, 0.4713], ["Zr", 0.3386, 0.6619, 0.5242], ["O", 0.8398, 0.5236, 0.7101], ["Zr", 0.1116, 0.2847, 0.7098], ["O", 0.5764, 0.4555, 0.7177], ["Zr", 0.5128, 0.5978, 0.7404], ["Zr", 0.7789, 0.8252, 0.3636], ["O", 0.5856, 0.6281, 0.357], ["O", 0.387, 0.0133, 0.3947], ["O", 0.7221, 0.1833, 0.3485], ["O", 0.8008, 0.0155, 0.8216], ["O", 0.6641, 0.6167, 0.7952], ["O", 0.7109, 0.7425, 0.4391], ["O", 0.3075, 0.0014, 0.7776], ["Si", 0.9599, 0.4375, 0.8469], ["Si", 0.0771, 0.1207, 0.457], ["O", 0.569, 0.2393, 0.6562], ["O", 0.2223, 0.4706, 0.5656], ["Zr", 0.3465, 0.5196, 0.6348], ["Zr", 0.6702, 0.456, 0.6521], ["O", 0.4664, 0.5824, 0.4871], ["Zr", 0.9208, 0.693, 0.5873], ["N", 0.0539, 0.5323, 0.8966], ["Zr", 0.7449, 0.1478, 0.7842], ["O", 0.1129, 0.4557, 0.8236], ["O", 0.5386, 0.9104, 0.6258], ["Zr", 0.7323, 0.4843, 0.7718], ["Zr", 0.0986, 0.2581, 0.5686], ["Zr", 0.7721, 0.4023, 0.3804], ["O", 0.4348, 0.7254, 0.7555], ["N", 0.7713, 0.777, 0.2898], ["O", 0.9575, 0.8398, 0.754], ["O", 0.9133, 0.2075, 0.5938], ["O", 0.6683, 0.0787, 0.4663], ["O", 0.8592, 0.2675, 0.8471], ["O", 0.7587, 0.6175, 0.5286], ["O", 0.1181, 0.2508, 0.8921], ["O", 0.3178, 0.4575, 0.7114], ["Zr", 0.8711, 0.8761, 0.6891], ["Zr", 0.0389, 0.5797, 0.6802], ["O", 0.4205, 0.0473, 0.4958], ["O", 0.849, 0.4968, 0.6145], ["O", 0.0934, 0.2366, 0.4964], ["O", 0.0845, 0.1932, 0.4036], ["O", 0.7268, 0.4698, 0.32], ["O", 0.3451, 0.033, 0.5978], ["Si", 0.2086, 0.5814, 0.8657], ["O", 0.1772, 0.7389, 0.3454], ["O", 0.6346, 0.1228, 0.5606], ["O", 0.2849, 0.7379, 0.844], ["N", 0.7736, 0.9714, 0.6556], ["O", 0.2669, 0.79, 0.5515], ["Zr", 0.581, 0.0413, 0.3961], ["O", 0.0337, 0.3949, 0.6789], ["O", 0.2718, 0.6217, 0.4557], ["O", 0.9409, 0.2217, 0.7585], ["Zr", 0.6301, 0.5613, 0.2907], ["O", 0.6826, 0.1197, 0.7034], ["O", 0.2451, 0.1149, 0.3462], ["O", 0.7657, 0.9041, 0.5417], ["O", 0.5448, 0.9869, 0.7743], ["Si", 0.5546, 0.0319, 0.5135], ["O", 0.1933, 0.1267, 0.5678], ["O", 0.5315, 0.6812, 0.6716], ["O", 0.3958, 0.3679, 0.4063], ["O", 0.605, 0.2492, 0.4171], ["N", 0.964, 0.4089, 0.3889], ["O", 0.3207, 0.1484, 0.7], ["O", 0.6364, 0.2685, 0.7758], ["N", 0.788, 0.7237, 0.6322], ["O", 0.7106, 0.8276, 0.7408], ["Zr", 0.3141, 0.8128, 0.7752], ["Zr", 0.4204, 0.2183, 0.4404], ["Zr", 0.2474, 0.3173, 0.3497], ["O", 0.2775, 0.516, 0.3705], ["H", 0.3769, 0.3746, 0.2596], ["H", 0.3263, 0.1315, 0.3272], ["H", 0.8395, 0.8213, 0.2615], ["H", 0.6079, 0.5149, 0.186], ["H", 0.1917, 0.3384, 0.9053], ["H", 0.3984, 0.6112, 0.9087], ["H", 0.84, 0.8066, 0.9101], ["H", 0.0308, 0.5883, 0.9203]]}, "structure_after_r2scan": {"lattice_angstrom": [[10.97, 0.0, 0.0], [-5.485, 9.5, 0.0], [0.0, 0.0, 27.173]], "sites_fractional": [["W", 0.1764, 0.6709, 0.0577], ["S", 0.8433, 0.3375, 0.9996], ["S", 0.8425, 0.3375, 0.1153], ["W", 0.3427, 0.0043, 0.0574], ["S", 0.0096, 0.6722, 0.0004], ["S", 0.0094, 0.6707, 0.1154], ["W", 0.176, 0.1711, 0.0577], ["S", 0.8434, 0.8385, 0.0002], ["S", 0.8422, 0.8372, 0.1156], ["W", 0.3429, 0.504, 0.0577], ["S", 0.0088, 0.1705, 0.0001], ["S", 0.0095, 0.171, 0.1156], ["W", 0.5095, 0.838, 0.0574], ["S", 0.1764, 0.5036, 0.0004], ["S", 0.1763, 0.5042, 0.1155], ["W", 0.5093, 0.3374, 0.0573], ["S", 0.1757, 0.0045, 0.9999], ["S", 0.1767, 0.0048, 0.1154], ["W", 0.6763, 0.6709, 0.0573], ["S", 0.3423, 0.3375, 0.9997], ["S", 0.3431, 0.3375, 0.1154], ["W", 0.8426, 0.0045, 0.0579], ["S", 0.5094, 0.6709, 0.9997], ["S", 0.5096, 0.6716, 0.115], ["W", 0.6762, 0.1711, 0.0574], ["S", 0.3424, 0.8372, 0.9996], ["S", 0.3431, 0.8379, 0.1152], ["W", 0.843, 0.504, 0.0574], ["S", 0.5094, 0.1708, 0.9996], ["S", 0.5094, 0.171, 0.1151], ["W", 0.0097, 0.8383, 0.058], ["S", 0.6763, 0.5042, 0.9995], ["S", 0.6765, 0.5036, 0.1148], ["W", 0.0093, 0.3373, 0.0578], ["S", 0.6766, 0.0046, 0.9997], ["S", 0.6756, 0.0045, 0.1153], ["O", 0.3204, 0.5454, 0.8882], ["Zr", 0.8226, 0.8499, 0.8082], ["Zr", 0.9176, 0.1975, 0.3582], ["O", 0.8799, 0.5114, 0.8187], ["O", 0.1405, 0.6895, 0.7389], ["O", 0.0255, 0.8211, 0.5237], ["O", 0.3925, 0.9259, 0.6961], ["O", 0.914, 0.006, 0.4736], ["O", 0.4627, 0.6411, 0.5769], ["O", 0.179, 0.2377, 0.7752], ["Zr", 0.5655, 0.5197, 0.5348], ["O", 0.7981, 0.7733, 0.8755], ["Zr", 0.1275, 0.5694, 0.3956], ["O", 0.7797, 0.9923, 0.3817], ["O", 0.3936, 0.368, 0.2956], ["Zr", 0.5759, 0.8979, 0.7019], ["Zr", 0.7202, 0.1309, 0.6225], ["O", 0.1067, 0.7325, 0.4385], ["O", 0.1932, 0.0779, 0.4646], ["Zr", 0.0216, 0.1963, 0.8268], ["Zr", 0.1455, 0.0393, 0.7583], ["Zr", 0.2977, 0.8494, 0.6249], ["O", 0.8114, 0.5269, 0.4244], ["N", 0.4967, 0.4237, 0.607], ["Zr", 0.1626, 0.8654, 0.3814], ["O", 0.2561, 0.6562, 0.6469], ["O", 0.0468, 0.0732, 0.6973], ["Zr", 0.4455, 0.5988, 0.4135], ["O", 0.0296, 0.0118, 0.8228], ["Zr", 0.9013, 0.7101, 0.4562], ["Zr", 0.6501, 0.804, 0.6028], ["Zr", 0.485, 0.1316, 0.7229], ["N", 0.9667, 0.8422, 0.3924], ["O", 0.5191, 0.8696, 0.5177], ["O", 0.0699, 0.2454, 0.3105], ["O", 0.5365, 0.8151, 0.4153], ["Zr", 0.349, 0.2151, 0.6245], ["O", 0.2082, 0.3005, 0.6351], ["N", 0.0855, 0.7772, 0.6358], ["Zr", 0.2234, 0.9789, 0.5312], ["O", 0.5518, 0.523, 0.2224], ["O", 0.4785, 0.3362, 0.5015], ["Zr", 0.7006, 0.8834, 0.4733], ["Zr", 0.3309, 0.6609, 0.5226], ["O", 0.8416, 0.5284, 0.7109], ["Zr", 0.1109, 0.2883, 0.7084], ["O", 0.577, 0.4612, 0.7163], ["Zr", 0.5115, 0.603, 0.7383], ["Zr", 0.7833, 0.813, 0.3653], ["O", 0.5787, 0.6246, 0.3544], ["O", 0.3827, 0.9539, 0.3792], ["O", 0.7172, 0.1707, 0.3445], ["O", 0.8005, 0.0225, 0.8179], ["O", 0.6613, 0.6231, 0.7932], ["O", 0.7195, 0.7287, 0.4386], ["O", 0.3068, 0.007, 0.7754], ["Si", 0.9593, 0.4422, 0.8462], ["Si", 0.0697, 0.127, 0.4585], ["O", 0.572, 0.2441, 0.6548], ["O", 0.2063, 0.4764, 0.5659], ["Zr", 0.3296, 0.5247, 0.6347], ["Zr", 0.672, 0.4626, 0.6512], ["O", 0.4767, 0.6008, 0.4877], ["Zr", 0.9179, 0.6972, 0.5857], ["N", 0.055, 0.5367, 0.896], ["Zr", 0.7436, 0.1555, 0.782], ["O", 0.1122, 0.4609, 0.8221], ["O", 0.5375, 0.9196, 0.6245], ["Zr", 0.7314, 0.4901, 0.7714], ["Zr", 0.0952, 0.2621, 0.5665], ["Zr", 0.7546, 0.3732, 0.3753], ["O", 0.435, 0.7327, 0.7535], ["N", 0.7876, 0.7577, 0.2921], ["O", 0.9553, 0.8442, 0.7514], ["O", 0.9043, 0.2009, 0.589], ["O", 0.6619, 0.0676, 0.4634], ["O", 0.8601, 0.2721, 0.8455], ["O", 0.7694, 0.5878, 0.5259], ["O", 0.1151, 0.2567, 0.8901], ["O", 0.3164, 0.4615, 0.7109], ["Zr", 0.8698, 0.8778, 0.6858], ["Zr", 0.0377, 0.5879, 0.6776], ["O", 0.4149, 0.0461, 0.4914], ["O", 0.8589, 0.5068, 0.6167], ["O", 0.115, 0.2602, 0.4943], ["O", 0.0767, 0.1853, 0.4025], ["O", 0.7114, 0.4443, 0.3156], ["O", 0.3478, 0.0419, 0.5944], ["Si", 0.2086, 0.5858, 0.8642], ["O", 0.1351, 0.7008, 0.3442], ["O", 0.6314, 0.1288, 0.5569], ["O", 0.2852, 0.7422, 0.8425], ["N", 0.7721, 0.9725, 0.6512], ["O", 0.2625, 0.7929, 0.55], ["Zr", 0.5781, 0.0203, 0.3921], ["O", 0.0475, 0.4079, 0.6745], ["O", 0.2664, 0.6068, 0.4537], ["O", 0.9424, 0.2339, 0.7566], ["Zr", 0.6256, 0.5533, 0.2916], ["O", 0.6846, 0.1235, 0.7021], ["O", 0.2737, 0.1209, 0.3648], ["O", 0.729, 0.8115, 0.5376], ["O", 0.5438, 0.9933, 0.7723], ["Si", 0.5517, 0.0335, 0.5102], ["O", 0.186, 0.1268, 0.5678], ["O", 0.525, 0.6869, 0.6694], ["O", 0.3938, 0.379, 0.4094], ["O", 0.5739, 0.223, 0.4101], ["N", 0.9503, 0.3829, 0.386], ["O", 0.3204, 0.1556, 0.6975], ["O", 0.635, 0.2739, 0.774], ["N", 0.776, 0.7151, 0.6317], ["O", 0.71, 0.8316, 0.7375], ["Zr", 0.313, 0.8182, 0.7736], ["Zr", 0.4109, 0.2232, 0.4419], ["Zr", 0.2437, 0.3077, 0.3497], ["O", 0.2686, 0.5049, 0.3673], ["H", 0.376, 0.362, 0.2605], ["H", 0.3506, 0.1278, 0.3451], ["H", 0.8764, 0.8006, 0.2713], ["H", 0.5869, 0.5742, 0.1924], ["H", 0.1921, 0.3425, 0.9033], ["H", 0.4098, 0.6194, 0.8999], ["H", 0.8534, 0.8234, 0.9037], ["H", 0.0334, 0.598, 0.9177]]}, "definitions": "The barrier for holes is the channel's valence edge less the insulator's, and that for electrons is the insulator's conduction edge less the channel's. By our own rule, the glass's valence edge passes over one filled level for every 20 anions, which in oxides usually puts it 0.2 to 0.7 eV under the highest, and with nitrogen can put it further. Its conduction edge passes over up to as many empty levels that are spread over fewer than ten atoms.", "run_times": ["r²SCAN and HSE06 on the channel in our DFT code, 2 runs (3 to 12 atoms): 22 to 28 s each on 16 vCPUs (AMD EPYC, Intel Xeon).", "melt, quench and vibrations of the glass with PET-MAD, 6 runs (102 atoms): 2,022 to 2,582 s each on 4 vCPUs (AMD EPYC).", "r²SCAN relaxation of the glass in our DFT code, 6 runs (102 atoms): 144 to 319 s each on 16 vCPUs (AMD EPYC, Intel Xeon).", "levels of the glass in our DFT code, once with HSE06 and twice with dielectric-dependent PBE0, 6 runs (102 atoms): 202 to 369 s each on 16 vCPUs (AMD EPYC).", "melt and quench of the film with PET-MAD, 16 runs (125 atoms): 2,022 to 3,255 s each on 4 vCPUs (AMD EPYC).", "relaxation of the sheet on the film with PET-MAD and D3, 16 runs (161 atoms): 455 to 691 s each on 4 vCPUs (AMD EPYC).", "r²SCAN+rVV10 relaxation of the stack in our DFT code, 16 runs (161 atoms): 67 to 342 s each on 16 vCPUs (AMD EPYC, Intel Xeon)."]}